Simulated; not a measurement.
{"formula": "Ba3GeTe4", "space_group": "Pmn2_1", "property": "relaxed structure and formation energy", "method": {"name": "r²SCAN+rVV10", "program": "dft"}, "notes": ["A learned potential took the relaxation's first steps, and DFT finished it. No distortion of lower symmetry was looked for, except any that an order of spins or orbitals brings, so the crystal may be unstable against one.", "The values with spin–orbit coupling rest on a further run, with no atom moved. All the others leave it out.", "The hull is built from a list of measured and predicted phases of these elements, in the same method. Most of those were relaxed by a learned potential and then loosely by DFT, which in a few left the potential's cell as it was.", "A label such as Ba1 counts that element's sites, in the structure's order.", "The formation energy is relative to bcc Ba, diamond Ge and trigonal Te.", "Our list of phases has no other structure of this formula, so none was compared.", "The gap in r²SCAN+rVV10 is typically 20 to 30% too narrow, by our tests.", "With spin–orbit coupling a gap in r²SCAN+rVV10 is usually too narrow, so it needn't be nearer the real one than the gap without."], "structure": {"cell": {"a": 13.615, "b": 6.938, "c": 6.938}, "sites": [["Ba", "2a", 0, 0.2459, 0], ["Ba", "4b", 0.25, 0.2478, 0.4992], ["Ge", "2a", 0, 0.7897, 0.4559], ["Te", "2a", 0, 0.1851, 0.4959], ["Te", "2a", 0, 0.7506, 0.0604], ["Te", "4b", 0.2376, 0.7482, 0.4983]], "relaxed_in": "r²SCAN+rVV10", "before_relaxation": {"source": "a calculated one from the Alexandria database", "space_group": "Pmn2_1", "cell": {"a": 13.734, "b": 7.028, "c": 7.026}, "sites": [["Ba", "2a", 0, 0.2441, 0], ["Ba", "4b", 0.25, 0.2477, 0.4979], ["Ge", "2a", 0, 0.7924, 0.4522], ["Te", "2a", 0, 0.1865, 0.4942], ["Te", "2a", 0, 0.7507, 0.0579], ["Te", "4b", 0.2373, 0.7484, 0.4965]]}}, "values": {"formation_energy_eV_per_atom": -1.527, "energy_above_hull_meV_per_atom": 91, "cohesive_energy_eV_per_atom": 4.12, "band_gap_eV": 1.86, "gap_is_direct": false, "least_direct_gap_eV": 2.13, "density_g_per_cm3": 5.04, "volume_Å3_per_atom": 40.96, "magnetic_order": "none", "formation_energy_with_spin_orbit_eV_per_atom": -1.521, "band_gap_with_spin_orbit_eV": 1.68, "least_direct_gap_with_spin_orbit_eV": 1.89, "dimensions_of_bonding": 3, "is_polar": true, "nearest_neighbours_Å": {"Ge–Te": 2.76, "Ba–Te": 3.43}, "neighbours": {"Ba1": "6 Te at 3.46 to 3.57 Å [BaTe₆ octahedron, angles 76 to 104°]", "Ba2": "6 Te (2 at 3.43, 2 at 3.47 and 2 at 3.48 Å) [BaTe₆ octahedron, angles 80 to 95°]", "Ge": "4 Te (2 at 2.76 and 2 at 3.26 Å, the nearest two 101° apart) [GeTe₄, with angles of 95, 101 and 165°]", "Te1": "1 Ge at 2.76 Å and 4 Ba (2 at 3.43, 1 at 3.47 and 1 at 3.52 Å)", "Te2": "1 Ge at 2.76 Å and 4 Ba (2 at 3.43, 1 at 3.46 and 1 at 3.53 Å)", "Te3": "1 Ge at 3.26 Å and 5 Ba (2 at 3.47, 2 at 3.48 and 1 at 3.57 Å)"}, "lowest_mixture_of_other_formulas": [{"formula": "BaTe", "space_group": "Fm-3m", "share_of_atoms": 0.583, "formation_energy_eV_per_atom": -2.114, "structure_is_from": "the Materials Project"}, {"formula": "Ba2Ge2Te5", "space_group": "Pna2_1", "share_of_atoms": 0.375, "formation_energy_eV_per_atom": -1.027, "structure_is_from": "the Materials Project"}, {"formula": "Ge", "share_of_atoms": 0.042}], "energy_above_that_mixture_meV_per_atom": 91}, "notes_on_the_results": {"notes": ["Through its 6 Te, Ba1 shares edges with 8 Ba and 1 Ge, and corners with 4 Ba (Ba–Te–Ba 166°) and 4 Ge. Through its 6 Te, Ba2 shares edges with 8 Ba and 2 Ge, and corners with 6 Ba (Ba–Te–Ba 165 to 174°) and 2 Ge. Through its 4 Te, Ge shares edges with 5 Ba, and corners with 8 Ba.", "No moments survive from a start with parallel spins.", "The band gap is indirect, from a point near k = (0.4, 0, 0) to the zone-boundary point k = (0, 0.5, 0.5). The least direct gap lies at the zone-boundary point k = (0.5, 0.5, 0.5). Here k is in the reciprocal axes of the conventional cell."], "on_the_method": {"known_error": "On compounds with a large volume per atom in our tests, it missed measured formation enthalpies by 0.06 eV per atom and volumes by 1.7% on average. Its competing phases and elements may have used any of our builds. Put on one zero, their energies agreed within 0.13 meV per atom in nine of ten, but about one magnetic run in fifty ended in another state."}}, "run_times": {"relaxation_and_ground_state": ["The learned potential PET-MAD, first guess at the structure, which DFT may not use (16 atoms): 18 s on 4 vCPUs (AMD EPYC).", "r²SCAN+rVV10 single point, 2 runs (16 atoms): 11 s (8 k-points) and 46 s (18 k-points, spin-polarised) on 4 vCPUs (AMD EPYC).", "r²SCAN+rVV10 relaxation, 2 runs (16 atoms): 13 s (64 k-points, 2 steps) and 22 s (18 k-points, 7 steps) on 16 vCPUs (AMD EPYC).", "r²SCAN+rVV10 single point with band energies, 4 runs (16 atoms, 18 k-points): from 10 s (bands at 15 k-points) to 17 s (bands at 36 k-points) on 16 vCPUs (AMD EPYC), summing to 56 s.", "r²SCAN+rVV10+SOC single point with band energies, 2 runs (16 atoms, 8 k-points): 27 s (with a search for the band edges over many further k-points) and 30 s (bands at 11 k-points) on 16 vCPUs (AMD EPYC).", "Together these used 44 vCPU-minutes."]}}